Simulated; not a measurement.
{"formula": "Na2BaSiO4", "space_group": "I-42m", "property": "electric field gradients and quadrupole couplings", "method": {"name": "r²SCAN", "program": "dft", "known_error": "In our tests on 74 crystals, 83 quadrupole couplings of various elements lay typically 10% from the measured ones, and within 25% four times in five, though small ones can be far off."}, "notes": ["The gradients are for atoms at rest. Vzz is the tensor's principal value of largest size. A coupling is the size of eQVzz/h, for the isotope's tabulated quadrupole moment Q (Stone, IAEA, INDC(NDS)-0833, 2021).", "The remaining notes are on the crystal's structure and ground state.", "The gap in r²SCAN is typically 20 to 30% too narrow, by our tests."], "structure": {"cell": {"a": 5.681, "c": 6.968}, "sites": [["Na", "4d", 0, 0.5, 0.25], ["Ba", "2a", 0, 0, 0], ["Si", "2b", 0, 0, 0.5], ["O", "8i", 0.169, 0.169, 0.366]], "relaxed_in": "r²SCAN", "starting_structure": "a calculated one from the Alexandria database"}, "values": {"sites": {"Na": {"Vzz_1e21_V_per_m2": 2.46, "asymmetry": 0.0, "Vzz_axis": "along c", "isotope": "23Na", "quadrupole_coupling_size_MHz": 6.18, "highest_NQR_line_MHz": 3.09}, "Ba": {"Vzz_1e21_V_per_m2": -8.89, "asymmetry": 0.0, "isotope": "137Ba", "quadrupole_coupling_size_MHz": 50.7, "highest_NQR_line_MHz": 25.4}, "Si": {"Vzz_1e21_V_per_m2": 0.32, "asymmetry": 0.0}, "O": {"Vzz_1e21_V_per_m2": 3.87, "asymmetry": 0.35, "isotope": "17O", "quadrupole_coupling_size_MHz": 2.39, "highest_NQR_line_MHz": 0.702}}}, "ground_state": {"method": "r²SCAN", "program": "dft", "energy_above_hull_meV_per_atom": 32, "magnetic_order": "none"}, "run_times": {"this_property": ["r²SCAN single point with electric field gradients (8 atoms, 7×7×7 k-mesh): 12 s on 4 vCPUs (Intel Xeon)."]}}